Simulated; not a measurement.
{"material": "rutile TiO₂ with 1 Ca for Ti and 2 F for O in 16 formula units, in the lowest arrangement found, stress-free", "wanted": "its permittivity, soft modes and gap, as a capacitor's dielectric", "series": ["rutile TiO₂ with 1 Ca for Ti in 16 formula units, made neutral, in the lowest arrangement found, stress-free: what makes it neutral changes", "rutile TiO₂ with 1 M for Ti and 2 F for O in 16 formula units, in the lowest arrangement found, stress-free: M changes", "rutile TiO₂ with n times 1 Ca for Ti and 2 F for O, in the lowest arrangement found, stress-free: the share changes"], "method": "Plane-wave PAW DFT in VASP 6.6.1 (a patched build, r10), at 0 K and without spin, in a neutral periodic cell, Ti₁₅CaO₃₀F₂. It has a cutoff of 600 eV, mostly the GW potentials, a correction for Pulay stress, and 8 k-points, moved a quarter of a step off Γ. The learned potential PET-MAD relaxed all 88 distinct arrangements of the added and missing atoms. It then searched for distortions from 222 shaken starts, and PBEsol relaxed its lowest 6 minima and went on from the lowest. The arrangements had two searches, of which the second and longer favoured symmetric ones, and replaced the first only if PBEsol put it 3 meV per formula unit lower. Each functional relaxed the atoms and the lattice itself, and went on downhill wherever a vibration at Γ was unstable, alone or with a strain, whose stiffness was taken from the learned potential. So only distortions with this cell's period were tried. Force constants are by central differences: along all 141 directions in PBEsol, and along the soft and polar ones (19 in r²SCAN+rVV10 and 26 in the LDA) in the others, with PBEsol's between the rest. Optical permittivities and Born charges are by perturbation theory, which VASP doesn't have for meta-GGAs. So each permittivity that is labelled r²SCAN+rVV10 has that functional's structure and forces, but PBEsol's optical part and Born charges on that structure. For fields of 1 MV/cm, the atoms are relaxed at fixed strain under the field's forces on their zero-field Born charges, with the symmetry that the field leaves. Gaps are on a finer mesh through Γ. A hybrid's is for the r²SCAN+rVV10 structure, as PBEsol's gap there plus the hybrid's change from it on a coarse mesh. The dielectric-dependent hybrid is PBE0 with its share of exact exchange set to 1 over PBEsol's mean optical permittivity there.", "definitions": "Permittivities are relative and at fixed strain, for one domain with classical ions at 0 K, and have no part from moving walls, hopping defects or carriers. a, b and c are the conventional axes of the ideal rutile structure, as this cell deforms them. Where it shears them, values along a, b and c are along the three perpendicular directions that lie nearest to them. A mean is a third of the trace. A numerical range is for every force constant being 0.1 eV/Å² stiffer or softer, and a permittivity is given as over a value where a direction that carries a dipole is too flat to resolve. The permittivity between two fields is the change in electric displacement over the change in field, each applied to the relaxed cell. An axis's soft mode is the lowest transverse vibration that gives at least a tenth of the ions' permittivity along it, or else the one that gives most. Where several give about a tenth, a slight change in the forces can change which that is. A negative frequency is an imaginary one. A polar distortion is one that allows a polarisation which the ions on their ideal sites wouldn't, and may be only a dopant's off-centring. Shifts are from the nearest ideal sites, less the anions' mean shift. Their polarisation has no part from the electrons, and includes that of the atoms that move around a dopant or vacancy, which isn't ferroelectricity. Space groups hold within 0.012 Å, and coordinations are Hoppe's effective ones. A cell's framework is the bonds of the cations on Ti's sites, up to 1.3 times each one's mean length. The cell counts as its phase while it keeps most of the ideal framework's bonds, gains few others, and keeps roughly its shape, so it may be tilted, distorted, or rebuilt around a dopant.", "known_errors": ["Against measurements, where the first method is judged by marks that were set beforehand. In these checks alone, a cell with any polar distortion counts as having a 1/ε of 0, since none of the measured crystals is ferroelectric.", "1/ε of rutile, anatase, SnO₂ and GeO₂ at room temperature, in r²SCAN+rVV10, PBEsol and the LDA: 7 values are off by a mean 27%, 31% and 21%, or with signs −23%, −31% and −19% (mark 20%). That misses.", "1/ε of rutile, titanates and BaZrO₃ under 50 K, in r²SCAN+rVV10, PBEsol and the LDA: 6 values are off by a mean 32%, 49% and 31%, or with signs −27%, −49% and −2.7% (mark 20%). That misses.", "1/ε between undoped oxides or their axes, in r²SCAN+rVV10, PBEsol and the LDA: 20 changes are off by 23%, 24% and 26% of their mean size (mark 50%); the sign is right in 20, 20 and 20 of 20 (mark 80%). That passes. Scored again afterwards, with each polar cell's own permittivity: 20 changes are off by 24%, 26% and 26% of their mean size; the sign is right in 20, 19 and 20 of 20.", "1/ε with doping or alloying, in rutile, perovskites and MgO, where Al in rutile has only a sign, in r²SCAN+rVV10, PBEsol and the LDA: 7 changes are off by 132%, 122% and 136% of their mean size (mark 50%); the sign is right in 8, 5 and 7 of 10 (mark 80%). That misses. Scored again afterwards, with each polar cell's own permittivity: 7 changes are off by 62%, 72% and 63% of their mean size; the sign is right in 8, 6 and 7 of 10.", "SrTiO₃'s permittivity between ±1 MV/cm at room temperature, from a fit that is probably extrapolated, and which of two directions in rutile a field lowers more, in r²SCAN+rVV10, PBEsol and the LDA: 1 value is off by 39%, 54% and 17%, or with signs 39%, 54% and 17% (mark 30%); the sign is right in 1, 1 and 1 of 1 (mark 100%). That misses.", "Undoped oxides' soft modes at room temperature, in r²SCAN+rVV10, PBEsol and the LDA: 11 values are off by a mean 17%, 27% and 15%, or with signs −14%, −27% and −9% (mark 15%). That misses.", "Undoped oxides' lattice constants at room temperature, in r²SCAN+rVV10, PBEsol and the LDA: 12 values are off by a mean 0.2%, 0.3% and 1.2%, or with signs −0.2%, −0.3% and −1.2% (mark 0.5%). That passes.", "Undoped oxides' optical permittivity, which for the first method is PBEsol's on its structure, in r²SCAN+rVV10, PBEsol and the LDA: 7 values are off by a mean 15%, 16% and 15%, or with signs 15%, 16% and 15% (mark 10%). That misses.", "Undoped oxides' gaps, mostly optical ones, in HSE06, the dielectric-dependent hybrid, r²SCAN+rVV10, PBEsol and the LDA: 18 values are off by a mean 8%, 6%, 29%, 42% and 40%, or with signs −2.6%, 3.0%, −29%, −42% and −40% (mark 10%); 11 changes are off by 38%, 20%, 38%, 48% and 43% of their mean size (mark 50%); the sign is right in 10, 11, 10, 9 and 10 of 11 (mark 80%). That passes.", "Undoped rutile TiO₂ is much too soft here. Its permittivity in r²SCAN+rVV10 is about 270 along a and 440 along c, against a measured 90 and 167 at room temperature, and 115 and 251 at 4 K (Samara and Peercy). So it probably turns polar too readily with strain or dopants. In PBEsol even the stress-free crystal distorts, by its vibration at (½, ½, ¼), which the real one doesn't.", "A ferroelectric cell's permittivity is that of one frozen domain. So a dopant or strain that makes it more polar can lower it here, and yet raise it at room temperature, by bringing the Curie point nearer. No such permittivity has a check against measurements.", "A finer k-mesh moved a soft mode's force constant by up to 0.1 eV/Å² in rutile, anatase and SrTiO₃, which is about 3% of a permittivity of 100, and 30% of one of 1,000. Equivalent axes can differ by as much. Four cases were repeated whole on finer meshes, which moved their gaps by under 1%.", "In the first 63 repeats in Quantum ESPRESSO, with other potentials, PBEsol's 1/ε differed by a median 3%. Soft crystals differed more: KTaO₃'s permittivity was about 330 here and 2,500 there, and BaO's 109 and 75.", "A doped cell is one arrangement, and not an average over them. So the arrangement, and the cell's shape, can decide the sign of a change, and of a trend with the share.", "The learned potential slightly favours polar forms. Of the first 135 cells that were searched again from another seed, two ended lower, by 1 and 4 meV per formula unit. "], "doubts": ["Some of these results are doubtful; see the notes after them."], "static_permittivity_along_a_b_c": {"r²SCAN+rVV10": [209, 208, 270], "PBEsol": [160, 147, 341], "LDA": [174, 184, 336]}, "mean_static_permittivity": {"r²SCAN+rVV10": 229, "PBEsol": 216, "LDA": 231}, "principal_static_permittivities": {"r²SCAN+rVV10": [75.0, 270, 342], "PBEsol": [68.0, 234, 345], "LDA": [145, 213, 337]}, "optical_permittivity_along_a_b_c": {"PBEsol on the r²SCAN+rVV10 structure": [6.53, 6.57, 7.66], "PBEsol": [6.43, 6.46, 7.61], "LDA": [6.69, 6.73, 7.77]}, "along c (the most polarisable axis in PBEsol)": {"static_permittivity's_numerical_range": {"r²SCAN+rVV10": [244, 305], "PBEsol": [300, 400], "LDA": [296, 391]}, "permittivity_between_fields_of_±1_MV_per_cm": {"r²SCAN+rVV10": 244, "PBEsol": 320, "LDA": 235}, "polarisation_gained_in_each_field_uC_per_cm2": {"r²SCAN+rVV10": [20.03, 23.03], "PBEsol": [25.76, 30.79], "LDA": [20.19, 21.25]}, "energy_stored_in_each_field_J_per_cm3": {"r²SCAN+rVV10": [9.06, 11.2], "PBEsol": [10.32, 13.27], "LDA": [8.25, 8.64]}}, "soft_mode_along_a_b_c_per_cm": {"r²SCAN+rVV10": [47, 47, 66], "PBEsol": [56, 56, 59], "LDA": [79, 68, 61]}, "its_share_of_the_ions'_permittivity": {"r²SCAN+rVV10": [0.5, 0.46, 0.18], "PBEsol": [0.32, 0.25, 0.3], "LDA": [0.29, 0.21, 0.38]}, "the_cell's_lowest_and_highest_optical_vibration_per_cm": {"PBEsol": [56, 830]}, "gap_eV": {"r²SCAN+rVV10": 2.32, "PBEsol": 1.99, "LDA": 1.91, "HSE06": 3.49, "dielectric-dependent hybrid": 3.25}, "dielectric-dependent_hybrid's_share_of_exact_exchange": 0.144, "space_group": {"r²SCAN+rVV10": "P1, whose arrangement is itself polar", "PBEsol": "P1, whose arrangement is itself polar", "LDA": "P1, whose arrangement is itself polar"}, "a_b_c_A": {"r²SCAN+rVV10": [4.62, 4.615, 2.991], "PBEsol": [4.63, 4.626, 2.981], "LDA": [4.581, 4.577, 2.958]}, "angles_deg": {"r²SCAN+rVV10": [90.0, 89.9, 89.5], "PBEsol": [90.0, 89.9, 89.4], "LDA": [90.0, 90.0, 89.6]}, "volume_per_formula_unit_A3": {"r²SCAN+rVV10": 31.89, "PBEsol": 31.92, "LDA": 31.01}, "mean_polar_shift_of_Ti_along_a_b_c_A": {"r²SCAN+rVV10": [0.017, 0.009, -0.005], "PBEsol": [0.014, 0.022, -0.006], "LDA": [0.01, -0.004, -0.01]}, "polarisation_of_the_ions'_shifts_by_formal_charges_uC_per_cm2": {"r²SCAN+rVV10": 3.7, "PBEsol": 4.9, "LDA": 3.3}, "what_explains_them_in_r²SCAN+rVV10": {"by_element": {"Ti": {"mean_bond_A": 1.947, "shortest_bond_A": 1.799, "coordination": 5.7, "largest_shift_A": 0.23, "mean_PBEsol_born_charge_along_a_b_c_e": [5.83, 5.89, 7.06]}, "Ca": {"mean_bond_A": 2.184, "shortest_bond_A": 2.159, "coordination": 6.0, "largest_shift_A": 0.03, "mean_PBEsol_born_charge_along_a_b_c_e": [2.71, 2.7, 3.12]}, "O": {"largest_shift_A": 0.27, "mean_PBEsol_born_charge_along_a_b_c_e": [-2.9, -2.93, -3.5]}, "F": {"largest_shift_A": 0.24, "mean_PBEsol_born_charge_along_a_b_c_e": [-1.59, -1.63, -1.93]}}, "framework's_bonds": {"ideal": 96, "lost": 0, "new": 0}, "valence_edge": {"over_the_mean_potential_at_the_oxygen_cores_eV": 122.71, "elements'_shares": {"O": 0.97}}, "conduction_edge": {"over_the_mean_potential_at_the_oxygen_cores_eV": 125.02, "elements'_shares": {"Ti": 0.97}}}, "changes": {"from": "rutile TiO₂, stress-free", "1000 over the mean static permittivity": {"r²SCAN+rVV10": 1.3, "PBEsol": 2.5, "LDA": 0.2, "methods_agree_on_the_sign": "too close to tell"}, "the permittivity between fields of ±1 MV/cm along the most polarisable axis": {"r²SCAN+rVV10": -60.0, "PBEsol": -95.0, "LDA": -37.0, "methods_agree_on_the_sign": "yes"}, "the gap, in eV": {"r²SCAN+rVV10": 0.11, "PBEsol": 0.12, "LDA": 0.07, "HSE06": 0.09, "dielectric-dependent hybrid": 0.25, "methods_agree_on_the_sign": "yes"}}, "r²SCAN+rVV10_structure": {"cell_A": [[4.645, 4.635, 5.984], [4.638, 4.637, -5.98], [-4.603, 4.594, -5.986]], "fractional_positions": {"Ti": "0.1199 0.3498 0.0009; 0.9910 0.9904 0.0223; 0.3850 0.1230 0.0016; 0.1383 0.8745 0.5126; 0.0108 0.5071 0.5028; 0.3782 0.6342 0.4930; 0.2582 0.2599 0.4982; 0.6332 0.3793 0.4942; 0.5073 0.0051 0.5026; 0.8680 0.1399 0.4760; 0.6250 0.8801 0.0025; 0.4880 0.4917 0.9987; 0.8534 0.6194 0.0016; 0.7409 0.2636 0.9800; 0.7582 0.7552 0.5030", "Ca": "0.2504 0.7500 0.0038", "O": "0.1011 0.0911 0.5119; 0.2265 0.2801 0.6940; 0.4750 0.0316 0.6939; 0.0254 0.4712 0.3026; 0.2743 0.2220 0.3026; 0.1511 0.1480 0.9977; 0.3411 0.3460 0.9995; 0.6016 0.1017 0.0004; 0.2886 0.7078 0.7946; 0.1505 0.6503 0.5012; 0.3494 0.8488 0.5020; 0.5272 0.4719 0.8016; 0.2079 0.7906 0.2094; 0.3980 0.4083 0.4895; 0.5925 0.6010 0.4897; 0.7748 0.2242 0.8049; 0.4983 0.4982 0.2084; 0.6552 0.1469 0.5033; 0.8520 0.3435 0.5035; 0.7259 0.2745 0.1941; 0.9685 0.0290 0.1975; 0.7221 0.7729 0.6968; 0.9707 0.5250 0.6969; 0.5304 0.9738 0.3053; 0.4149 0.9159 0.9980; 0.7798 0.7251 0.3053; 0.6495 0.6538 0.9997; 0.8482 0.8431 0.9988; 0.9001 0.4006 0.9996; 0.9075 0.8985 0.5117", "F": "0.0852 0.5861 0.9985; 0.0008 0.9953 0.7932"}}, "notes_on_the_results": {"doubts": ["In r²SCAN+rVV10 and the LDA the cell is polar, so its permittivity may be a frozen ferroelectric's, and far from that at room temperature."]}, "run_times": ["a search with the learned potential PET-MAD, 3 runs (48 atoms): 304 to 475 s each on 16 vCPUs (AMD EPYC).", "a search with the learned potential PET-MAD, 3 runs (48 atoms): 413 to 581 s each on 32 vCPUs (AMD EPYC).", "PBEsol relaxation in VASP, 20 runs (48 atoms): 117 to 1,292 s each on 32 vCPUs (AMD EPYC, Intel Xeon).", "PBEsol forces on displaced atoms in VASP, 26 runs (48 atoms): 1,138 to 2,525 s each on 32 vCPUs (AMD EPYC, Intel Xeon).", "r²SCAN+rVV10 relaxation in VASP, 4 runs (48 atoms): 364 to 1,913 s each on 32 vCPUs (AMD EPYC, Intel Xeon).", "a relaxation in VASP, with no result as it passed its time limit: 7,204 s on 32 vCPUs (Intel Xeon).", "PBEsol permittivity and Born charges by perturbation theory in VASP, 3 runs (48 atoms): 1,572 to 3,946 s each on 32 vCPUs (AMD EPYC, Intel Xeon).", "r²SCAN+rVV10 forces on displaced atoms in VASP, 14 runs (48 atoms): 973 to 1,830 s each on 32 vCPUs (AMD EPYC, Intel Xeon).", "r²SCAN+rVV10 relaxation under constant forces in VASP, 7 runs (48 atoms): 1,886 to 3,280 s each on 32 vCPUs (AMD EPYC).", "r²SCAN+rVV10 levels on a fine mesh in VASP (48 atoms): 1,127 s on 32 vCPUs (Intel Xeon).", "PBEsol relaxation under constant forces in VASP, 5 runs (48 atoms): 912 to 1,380 s each on 32 vCPUs (AMD EPYC, Intel Xeon).", "PBEsol levels on a fine mesh in VASP, 4 runs (48 atoms): 488 to 1,043 s each on 32 vCPUs (AMD EPYC, Intel Xeon).", "LDA relaxation in VASP, 4 runs (48 atoms): 200 to 1,256 s each on 32 vCPUs (AMD EPYC, Intel Xeon).", "LDA forces on displaced atoms in VASP, 8 runs (48 atoms): 291 to 2,133 s each on 32 vCPUs (AMD EPYC).", "LDA permittivity and Born charges by perturbation theory in VASP (48 atoms): 2,332 s on 32 vCPUs (AMD EPYC).", "LDA relaxation under constant forces in VASP, 2 runs (48 atoms): 1,097 to 1,129 s each on 32 vCPUs (AMD EPYC, Intel Xeon).", "LDA levels on a fine mesh in VASP (48 atoms): 534 s on 32 vCPUs (Intel Xeon).", "HSE06 single point in VASP, 3 runs (48 atoms): 1,327 to 2,279 s each on 32 vCPUs (AMD EPYC, Intel Xeon).", "dielectric-dependent hybrid single point in VASP (48 atoms): 1,413 s on 32 vCPUs (AMD EPYC)."]}